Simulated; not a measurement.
{"formula": "ZrIrPdZn", "space_group": "I-4m2", "property": "electric field gradients and quadrupole couplings", "method": {"name": "r²SCAN", "program": "our DFT code", "known_error": "These runs use's own PAW data, which differ from the ground state's."}, "notes": ["The gradients are for atoms at rest. Vzz is the tensor's principal value of largest size. A coupling is the size of eQVzz/h, for the isotope's tabulated quadrupole moment Q (Stone, IAEA, INDC(NDS)-0833, 2021).", "Spin–orbit coupling is left out, which can move the gradients at and beside Ir. In our tests it moved some heavy elements' by next to nothing, and Bi's in Bi₂Se₃ by over half."], "caution": "Some of these results are doubtful; see the notes after them.", "structure": {"cell": {"a": 4.175, "c": 7.272}, "sites": [["Zr", "2a", 0, 0, 0], ["Ir", "2c", 0, 0.5, 0.25], ["Pd", "2d", 0, 0.5, 0.75], ["Zn", "2b", 0, 0, 0.5]], "relaxed_in": "r²SCAN", "starting_structure": "a calculated one from the Alexandria database"}, "values": {"sites": {"Zr": {"Vzz_1e21_V_per_m2": -1.54, "asymmetry": 0.0, "isotope": "91Zr", "quadrupole_coupling_size_MHz": 6.55, "highest_NQR_line_MHz": 1.97}, "Ir": {"Vzz_1e21_V_per_m2": 2.89, "asymmetry": 0.0, "Vzz_axis": "along c", "isotope": "191Ir", "quadrupole_coupling_size_MHz": 57.1, "highest_NQR_line_MHz": 28.5}, "Pd": {"Vzz_1e21_V_per_m2": 4.0, "asymmetry": 0.0, "isotope": "105Pd", "quadrupole_coupling_size_MHz": 63.8, "highest_NQR_line_MHz": 19.1}, "Zn": {"Vzz_1e21_V_per_m2": -0.88, "asymmetry": 0.0, "isotope": "67Zn", "quadrupole_coupling_size_MHz": 2.6, "highest_NQR_line_MHz": 0.779}}}, "ground_state": {"method": "r²SCAN", "program": "our DFT code", "energy_above_hull_meV_per_atom": 50, "magnetic_order": "none"}, "notes_on_the_results": {"notes": ["By Löwdin's projections in our DFT code, Ir's d orbitals hold 8.21 electrons, and dxy + dx²−y² − (dxz + dyz)/2 − dz² is +0.01, with z along the axis of Vzz. These counts move charge from anions to cations, so they compare only between sites with like neighbours, and to about 0.03 electron. A positive imbalance makes Vzz more positive, but uneven p orbitals, which aren't counted, often outweigh it.", "The gradient at Pd is what is left of large parts that cancel. In our repeats of gradients over 0.3 × 10²¹ V/m² that passed our other checks, our DFT code's and VASP's sizes differed by over a quarter at 3 of 36 sites of Pd.", "The gradient at Ir is less sure than the known error says.", "At Zr, Pd and Zn, a coarser mesh of k-points may change the gradient by up to a quarter, or by 0.04 × 10²¹ V/m² where it is small."]}, "run_times": {"this_property": ["Our DFT code, r²SCAN single point with electric field gradients (4 atoms, 16,000 k-points): 2.6 min on 4 vCPUs (Intel Xeon).", "Our DFT code, r²SCAN single point with electric field gradients on a coarser k-mesh as a check (4 atoms, 6,400 k-points): 53 s on 4 vCPUs (Intel Xeon).", "Our DFT code, r²SCAN single point (4 atoms, 3,456 k-points): 34 s on 4 vCPUs (AMD EPYC).", "Together these used 16 vCPU-minutes."]}}